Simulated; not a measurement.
{"formula": "CaZn3Si2", "space_group": "C2/m", "property": "plasma frequency and Fermi velocity", "method": {"name": "r²SCAN", "program": "The DFT code and BoltzTraP2 26.3.1", "known_error": "In our tests on 28 metals, its plasma frequencies missed the measured ones by 13% in the median and were mostly too high, most of all in the magnets Fe and FeSn, at 1.7 and 2.6 times the measured."}, "notes": ["BoltzTraP2 interpolated the bands from 2071 irreducible k-points. The sums over the Fermi surface are at 300 K, without spin–orbit coupling. The plasma frequency is Drude's, unscreened. All electrons are taken to have one mean free path λ, which isn't calculated. Correlations that make electrons heavier are left out."], "structure": {"cell": {"a": 15.694, "b": 4.078, "c": 7.274, "beta": 113.46}, "sites": [["Ca", "4i", 0.1467, 0, 0.0705], ["Zn", "4i", 0.0431, 0, 0.385], ["Zn", "4i", 0.326, 0, 0.5692], ["Zn", "4i", 0.3823, 0, 0.2759], ["Si", "4i", 0.2002, 0, 0.6864], ["Si", "4i", 0.4895, 0, 0.8298]], "relaxed_in": "r²SCAN", "starting_structure": "a calculated one from the Alexandria database"}, "values": {"plasma_frequency_eV": 3.0, "rms_fermi_velocity_1e5_m_per_s": 5.9, "resistivity_times_mean_free_path_1e-16_ohm_m2": 34.4, "lowest_plasma_frequency_eV": 2.52, "highest_plasma_frequency_eV": 3.35, "resistivity_times_mean_free_path_along_best_axis_1e-16_ohm_m2": 28.9, "resistivity_times_mean_free_path_along_worst_axis_1e-16_ohm_m2": 45.5}, "ground_state": {"method": "r²SCAN", "program": "dft", "energy_above_hull_meV_per_atom": 99, "magnetic_order": "none"}, "notes_on_the_results": {"notes": ["The plasma frequency is 3.35 eV along b, 3.07 at 20° from c and 2.52 at 20° from the normal to the bc plane, with a root mean square of 3.00. On their own k-mesh, these sums have 0.18 states per eV and atom at the Fermi level.", "The resistivity times λ is 28.9 × 10⁻¹⁶ Ω m² along b, 32.5 at 23° from [10−1] and 45.5 at 20° from [101], with a harmonic mean of 34.4."]}, "run_times": {"this_property": ["r²SCAN single point with band energies, 7 runs (12 atoms, 240 k-points): from 13 s (bands at 282 k-points) to 63 s (bands at 2,071 k-points) on 16 vCPUs, summing to 3.4 min.", "BoltzTraP2, band interpolation and Boltzmann transport, 4 runs (12 atoms): from 3 s (5 bands, 112 irreducible k-points) to 25 s (6 bands, 2,071 irreducible k-points) on 4 vCPUs (AMD EPYC), summing to 40 s.", "Together these used 57 vCPU-minutes."]}}